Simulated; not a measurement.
{"formula": "InAsO4·H2O", "space_group": "P-1", "property": "surface energy and band edges", "of": {"face": "(0 0 1)", "termination": "O, with O at 0.22 Å and InH at 0.68 Å beneath it as cut"}, "method": {"name": "r²SCAN on a slab, with HSE06 for the band edges that are marked so", "program": "dft", "known_error": "In our tests on ten faces, ionisation energies were on average 0.4 eV off in HSE06 and 0.8 in r²SCAN, and up to 1.1 and 1.7 too low (MgO), and seven faces' affinities 0.3 and 0.4 eV off on average, and up to 0.9 and 1.2; the surface energy is untested."}, "notes": ["The cut breaks 6.6 In–O (2.20 Å) bonds per nm², for the two new faces together.", "The slab is bare and stoichiometric. A learned potential (PET-OMat) chose its cut and starting positions, from which r²SCAN relaxed it, with its middle held. A reconstruction may have been missed.", "The remaining notes are on the crystal's structure and ground state.", "The gap in r²SCAN is typically 20 to 30% too narrow, by our tests."], "caution": "Some of these results are doubtful; see the notes after them.", "values": {"surface_energy_J_per_m2": 0.42, "ionisation_energy_eV": 7.83, "electron_affinity_eV": 4.66, "ionisation_energy_hse06_eV": 8.71, "electron_affinity_hse06_eV": 4.36, "gap_at_face_eV": 3.17, "tensile_surface_stress_averaged_over_directions_N_per_m": 1.1, "outer_atoms_move_out_from_slab_middle_A": {"O": -0.09}}, "structure": {"cell": {"a": 5.522, "b": 5.707, "c": 6.715, "alpha": 98.67, "beta": 94.57, "gamma": 107.32}, "sites": [["In", "2i", 0.1328, 0.2271, 0.219], ["H", "2i", 0.3927, 0.8622, 0.2608], ["H", "2i", 0.428, 0.8834, 0.7905], ["As", "2i", 0.2367, 0.3795, 0.7432], ["O", "2i", 0.0557, 0.262, 0.5194], ["O", "2i", 0.1453, 0.1522, 0.889], ["O", "2i", 0.1831, 0.6417, 0.8548], ["O", "2i", 0.4177, 0.0416, 0.2703], ["O", "2i", 0.4459, 0.5661, 0.2607]], "relaxed_in": "r²SCAN", "starting_structure": "a measured one from the Crystallography Open Database", "slab": {"atoms": 54, "thickness_A": 19.7, "surface_cell": {"a": 5.52, "b": 5.71, "gamma": 107.3}}}, "ground_state": {"method": "r²SCAN", "program": "dft", "energy_above_hull_meV_per_atom": 0, "magnetic_order": "none"}, "notes_on_the_results": {"notes": ["Relaxing moves O atoms by up to 1.1 Å, so the values are of a face that has rearranged, and may no longer end as it was cut."]}, "run_times": {"this_property": ["The learned potential PET-OMat, first guess at the structure, which DFT may not use (18 atoms): 11 s on 4 vCPUs (AMD EPYC).", "The learned potential PET-OMat, screening and relaxations of candidate slabs, 3 runs (at most 128 atoms): from 2.2 min (1 face) to 12 min (13 faces) on 16 vCPUs, summing to 17 min.", "r²SCAN relaxation in a fixed cell, 8 runs (9 k-points, cell with vacuum): from 19 s (36 atoms, 7 steps) to 2.2 min (90 atoms, 8 steps) on 16 vCPUs (Intel Xeon), summing to 5.3 min.", "r²SCAN single point, 9 runs (cell with vacuum): from 13 s (54 atoms, 4 k-points) to 70 s (90 atoms, 12 k-points) on 16 vCPUs (Intel Xeon), summing to 4.1 min.", "r²SCAN single point, 6 runs: from 23 s (18 atoms, 60 k-points) to 56 s (36 atoms, 6 k-points, cell with vacuum) on 4 vCPUs (Intel Xeon), summing to 3.9 min.", "r²SCAN single point with band energies, 4 runs (cell with vacuum): from 52 s (54 atoms, 12 k-points, bands at 29 k-points) to 69 s (90 atoms, 12 k-points, bands at 20 k-points) on 16 vCPUs (Intel Xeon), summing to 3.9 min.", "r²SCAN single point with band energies, 2 runs (18 atoms, bands at 1 k-point): 14 s (30 k-points) and 19 s (48 k-points) on 4 vCPUs (Intel Xeon).", "HSE06 single point with band energies (18 atoms, 30 k-points, bands at 1 k-point): 14 s on 16 vCPUs (Intel Xeon).", "HSE06 single point, 4 runs (cell with vacuum): from 44 s (54 atoms, 4 k-points) to 90 s (36 atoms, 6 k-points) on 16 vCPUs (Intel Xeon), summing to 4.0 min.", "Together these used 9.5 vCPU-hours.", "These runs were for 4 cuts of its faces together."]}}